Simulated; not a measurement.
{"formula": "CaCu3Ga2Sb2O12", "space_group": "Pn-3", "property": "electric field gradients and quadrupole couplings", "method": {"name": "r²SCAN+U (U = 3 eV on Cu)", "program": "dft", "known_error": "In our tests on 74 crystals, none a known magnet or with a U, 83 quadrupole couplings lay typically 10% from the measured ones, but small ones can be far off, and in four salts with nearly degenerate d orbitals Fe's Mössbauer splittings were mostly 1.6 to 3 times too large."}, "notes": ["The gradients are for atoms at rest. Vzz is the tensor's principal value of largest size. A coupling is the size of eQVzz/h, for the isotope's tabulated quadrupole moment Q (Stone, IAEA, INDC(NDS)-0833, 2021).", "Spin–orbit coupling is left out, which can move the gradients at and beside Sb. In our tests it moved some heavy elements' by next to nothing, and Bi's in Bi₂Se₃ by over half.", "The gradients are those of the magnetic state, whose order, uneven filling of the orbitals or slight distortion can give a site a gradient or an asymmetry that the structure's symmetry forbids. Where it makes a site's atoms differ, the largest is given. An NQR line leaves out the hyperfine field of that order, which would split it.", "The remaining notes are on the crystal's structure and ground state.", "In our tests on ten oxides and oxychlorides of divalent Cu, the gap in r²SCAN with a U missed measured ones by 0.4 eV on average, and was from 1.0 too narrow to 0.4 too wide.", "r²SCAN+U can choose the wrong magnetic order, or give one to a crystal that really has none."], "caution": "Some of these results are doubtful; see the notes after them.", "values": {"sites": {"Ca": {"Vzz_1e21_V_per_m2": 0.0}, "Cu": {"Vzz_1e21_V_per_m2": -9.9, "asymmetry": 0.2, "Vzz_axis": "along ⟨100⟩", "isotope": "63Cu", "quadrupole_coupling_size_MHz": 52.6, "highest_NQR_line_MHz": 26.5}, "Ga": {"Vzz_1e21_V_per_m2": -0.45, "asymmetry": 0.0, "isotope": "69Ga", "quadrupole_coupling_size_MHz": 1.84, "highest_NQR_line_MHz": 0.921}, "Sb": {"Vzz_1e21_V_per_m2": -1.28, "asymmetry": 0.0, "isotope": "121Sb", "quadrupole_coupling_size_MHz": 16.8, "highest_NQR_line_MHz": 5.05}, "O": {"Vzz_1e21_V_per_m2": -8.69, "asymmetry": 0.88, "isotope": "17O", "quadrupole_coupling_size_MHz": 5.38, "highest_NQR_line_MHz": 1.45}}}, "structure": {"origin_choice": 2, "cell": {"a": 7.459}, "sites": [["Ca", "2a", 0.25, 0.25, 0.25], ["Cu", "6d", 0.25, 0.75, 0.75], ["Ga", "4b", 0, 0, 0], ["Sb", "4c", 0.5, 0.5, 0.5], ["O", "24h", 0.0541, 0.5724, 0.7499]], "relaxed_in": "r²SCAN+U (U = 3 eV on Cu)", "starting_structure": "a calculated one from the Open Quantum Materials Database"}, "ground_state": {"method": "r²SCAN+U", "program": "dft", "energy_above_hull_meV_per_atom": 17, "magnetic_order": "ferromagnetic"}, "notes_on_the_results": {"notes": ["By Löwdin's projections, Cu's d orbitals hold 9.28 electrons, and dxy + dx²−y² − (dxz + dyz)/2 − dz² is −0.64, with z along the axis of Vzz. These counts move charge from anions to cations, so they compare only between sites with like neighbours, and to about 0.03 electron. A positive imbalance makes Vzz more positive, but uneven p orbitals, which aren't counted, often outweigh it.", "Where the asymmetry is near 1, Vzz's sign and axis say little.", "The remaining notes are on the crystal's structure and ground state.", "The electrons with a U may settle in several states, and this is the lowest that a search found in this cell."]}, "run_times": {"this_property": ["r²SCAN+U single point with electric field gradients (40 atoms, 5×5×5 k-mesh, spin-polarised): 34 s on 16 vCPUs (AMD EPYC).", "r²SCAN+U single point (40 atoms, 5×5×5 k-mesh, spin-polarised): 44 s on 16 vCPUs (AMD EPYC).", "Together these used 21 vCPU-minutes."]}}